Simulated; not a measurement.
{"formula": "Na2(SH)(SeH)", "space_group": "Pmc2_1", "property": "Bader charges", "method": {"name": "r²SCAN, with Bader's analysis of the density", "program": "our DFT code", "known_error": "In our tests on over 100 crystals, our DFT code's and VASP's mean charges of an element differed by 0.01 e in the median, and by about 0.3 e at most, in perchlorates, where our DFT code's match a calculation with all the electrons."}, "notes": ["A Bader charge is not an oxidation state: in a salt it's usually smaller, and in an alloy it also counts how the atoms share the space.", "Our own script averages the atoms' charges, and gives any maximum of the density on a bond between two like atoms of a non-metal or metalloid to those atoms.", "The remaining notes are on the crystal's structure and ground state.", "The gap in r²SCAN is typically 20 to 30% too narrow, by our tests."], "values": {"mean_charges_e": {"Na": 0.85, "H": -0.09, "Se": -0.74, "S": -0.78}, "mean_basin_volumes_Å3": {"Na": 11.1, "H": 9.8, "Se": 49.3, "S": 43.9}}, "structure": {"cell": {"a": 7.401, "b": 4.289, "c": 8.915}, "sites": [["Na", "4c", 0.2557, 0.005, 0], ["H", "2a", 0, 0.3744, 0.2532], ["H", "2b", 0.5, 0.4928, 0.3361], ["Se", "2a", 0, 0.0322, 0.2497], ["S", "2b", 0.5, 0.4951, 0.487]], "relaxed_in": "r²SCAN", "starting_structure": "a calculated one, made by putting other elements into a structure from the Materials Project or the Crystallography Open Database and relaxing it with the learned potential PET-OMat"}, "ground_state": {"method": "r²SCAN", "program": "our DFT code", "energy_above_hull_meV_per_atom": 7, "magnetic_order": "none"}, "notes_on_the_results": {"notes": ["The basins leave out 5% of the cell, where the density is under 0.001 electrons per bohr³."]}, "run_times": {"this_property": ["Our DFT code, r²SCAN single point with Bader charges (12 atoms, 144 k-points): 17 s on 4 vCPUs (AMD EPYC)."]}}